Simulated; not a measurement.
{"property": "formation energy and charge levels of a defect in a 2D semiconductor or insulator", "host": "monolayer arsenene (buckled honeycomb)", "formula": "As", "defect": "Sn on a site of As", "symbol": "Sn_As", "series": ["Atoms on a site of As, in monolayer arsenene, with what is put in changing", "Monolayers with Sn on the site of an atom, with the host changing"], "method": "Plane-wave PAW DFT in our DFT code, on a free-standing monolayer that repeats only in its plane, with no symmetry and no vibrations. r²SCAN+rVV10 made 67 rough relaxations in a cell of 32 sites at one k-point, from different sites, remade bonds, random moves and net spins, and from the lowest neutral shapes among 120 relaxations in a learned potential. The search had no starts from the learned potential PET-MAD. In 3,051 other cases its starts gave a neutral form over 0.1 eV (4% of a typical gap) below the other first starts' in 1.0%, and such a form of another defect in 2.4%. That test covered only neutral states. r²SCAN+rVV10 relaxed the lowest few at each charge in the main cell of 72 sites at Γ, and HSE06, which has no dispersion here, relaxed the lowest few of those, and each charge's shape at the next. r²SCAN+rVV10 also tried HSE06's lowest. rev-vdW-DF2 relaxed only r²SCAN+rVV10's lowest, or failing that HSE06's. Each of these three functionals has its own lattice, which is held. Forces were brought under 0.025 eV/Å. The charges from −2 to +2 were tried. The screened hybrid is a single point on HSE06's structure. It is r²SCAN with a share of exact exchange that follows the sheet's calculated screening, from 8% at short range to 100% at long range. Spin–orbit coupling is only in the values that name it, which are single points with any moment along the normal. Each listed charge's lowest state in the main cell was tested by our DFT code's search for lower electronic states. A charged cell is corrected to a lone defect by our own form of the dielectric-slab correction (after Komsa and others, Phys. Rev. X 4, 031044), with r²SCAN+rVV10's static polarisabilities and the far atoms' potentials.", "lab_check_and_known_error": "This kind missed its lab check for levels, sites and ionisation energies, and passed it for the type of doping. The levels were measured by tunnelling in Mo and W dichalcogenides on substrates, while these sheets are free, and are themselves uncertain by 0.1 to 0.35 eV. With spin–orbit shifts added, HSE06's one-electron levels missed 21 measured depths by 0.30 eV on average (14% of the gap, against a mark of 10%), mostly by being shallower, and ordered 87% of clearly different pairs rightly. Its charge transition levels missed 12 by 0.29 eV (15%), the screened hybrid's by 0.27 (14%), and both ordered only 55% rightly. HSE06 had the measured type of doping in 24 of 26 cases, and the site, shape or spin in 10 of 14, some of them measured on thicker crystals, and two hosts' ionisation energies missed by 3% on average. Before doubtful measurements were set aside those were 25 of 29, 10 of 15 and, for three hosts, 6%. No formation energy was checked against a measurement. In r²SCAN+rVV10, and mostly in Mo and W dichalcogenides, a cell about twice as large moved formation energies and levels by 0.02 eV on average (under 1% of the mean energy or gap), though a shallow carrier's can move by 0.2. In that functional VASP repeated 49 formation energies to 0.02 eV on average (0.7% of their mean size), and 99 levels to under 0.01 eV (0.3% of the gap). In 59 cases from across this kind, a search with three times the starts found an HSE06 state that was over 0.1 eV lower (4% of a typical gap) at 10 of 195 charges, by up to 0.85 eV, though at none in a Mo or W dichalcogenide.", "definitions": "A defect counts as named while its guests stay near their sites and no other atom leaves its own by most of a bond. Other defects of the same atoms, such as swaps, weren't searched in full. Charge transition levels are thermodynamic, between the lowest shapes and spins found at each charge, and include the weakly screened energy of charging a sheet in vacuum. Of the band gaps, only the screened hybrid's and G₀W₀'s have that energy too, so a level just beyond another method's edge (a negative depth) can be inside a free sheet's gap. The screened hybrid's depths can be a few tenths of an eV too large, as its gap is mostly wider than G₀W₀'s and lacks spin–orbit coupling. A substrate or a dielectric would narrow the gap, and make donors and acceptors shallower. A carrier spreads over the cell if its mean weight on the outer half of the atoms is over 60% of that on all. A charge that is only such a carrier isn't counted, and a method that doesn't hold a charge has no value for its levels. A defect that is positive at mid-gap acts as a donor, and one that is negative as an acceptor, while a neutral one may still be a deep trap. There two charges are given where a level lies within 0.1 eV, and a neutral defect's spread carrier counts as given up. The screening length is 2π times the in-plane polarisability. One-electron levels are Kohn–Sham eigenvalues above that method's valence band, aligned by the far atoms with no charge correction. They're among the ten bands on either side of the last filled one, less those that spread over the cell. Without spin or spin–orbit coupling each holds two electrons. HSE06's solid reservoirs have r²SCAN+rVV10's cells, which are scaled to its own minimum unless they hold layers, chains or molecules. In a limit that is rich in one of the host's elements, the monolayer sets the other's, and no further compound is considered. A method in which the monolayer is unstable against its elements has no such limits. Heights count from the bent sheet, and nearest atoms are in Å from the defect's middle, with z along the normal. Moments are Hirshfeld's. A small v is a vacancy.", "notes": ["Sn_As(+1) bends or strains the whole cell, so its energy depends on the cell's size.", "At the charge +2, r²SCAN+rVV10 didn't hold a further hole at the defect.", "At the charge -2, r²SCAN+rVV10 didn't hold a further electron at the defect."], "host_values": {"lattice_constants_Å": {"HSE06": [3.566], "r²SCAN+rVV10": [3.562], "rev-vdW-DF2": [3.593]}, "bonds_in_HSE06_Å": {"As–As": [2.47]}, "band_gap_eV": {"HSE06": 2.27, "screened hybrid": 3.08, "r²SCAN+rVV10": 1.92, "rev-vdW-DF2": 1.56, "r²SCAN+rVV10 with spin–orbit coupling": 1.8, "G₀W₀ from r²SCAN, on HSE06's structure": 3.05}, "valence_band_from_the_vacuum_eV": {"HSE06": -5.86, "screened hybrid": -6.29, "r²SCAN+rVV10": -5.67, "rev-vdW-DF2": -5.49, "r²SCAN+rVV10 with spin–orbit coupling": -5.54}, "static_screening_length_in_r²SCAN+rVV10_Å": 25.6}, "formation_energy_when_neutral_eV": {"caution": "Some of these results are doubtful; see the notes after them.", "from α-Sn and solid As (R-3m)": {"HSE06": 1.11, "r²SCAN+rVV10": 1.07, "rev-vdW-DF2": 0.99}, "with As from the monolayer itself": {"HSE06": 1.08, "r²SCAN+rVV10": 1.16, "rev-vdW-DF2": 1.11}, "notes_on_the_results": {"caution": ["The defect bends or strains the whole cell, so its energies depend on the cell's size, and a substrate would change them."]}}, "charge_with_the_Fermi_level_at_mid_gap": {"HSE06": "0", "screened hybrid": "0 or -1", "r²SCAN+rVV10": "0 or -1", "rev-vdW-DF2": "0 or -1"}, "charges_stable_within_the_gap": {"HSE06": [1, 0, -1], "screened hybrid": [1, 0, -1]}, "charge_transition_levels": [{"transition": "(+1/0)", "from_the_vacuum_eV": {"HSE06": -5.67, "screened hybrid": -5.81, "r²SCAN+rVV10": -5.75, "rev-vdW-DF2": -5.63, "r²SCAN+rVV10 with spin–orbit coupling": -5.75}, "above_the_valence_band_eV": {"HSE06": 0.19, "screened hybrid": 0.49, "r²SCAN+rVV10": -0.09, "rev-vdW-DF2": -0.14, "r²SCAN+rVV10 with spin–orbit coupling": -0.2}, "below_the_conduction_band_eV": {"HSE06": 2.08, "screened hybrid": 2.6, "r²SCAN+rVV10": 2.01, "rev-vdW-DF2": 1.71, "r²SCAN+rVV10 with spin–orbit coupling": 2.0}}, {"transition": "(0/-1)", "from_the_vacuum_eV": {"HSE06": -4.6, "screened hybrid": -4.66, "r²SCAN+rVV10": -4.64, "rev-vdW-DF2": -4.72, "r²SCAN+rVV10 with spin–orbit coupling": -4.64}, "above_the_valence_band_eV": {"HSE06": 1.26, "screened hybrid": 1.64, "r²SCAN+rVV10": 1.03, "rev-vdW-DF2": 0.77, "r²SCAN+rVV10 with spin–orbit coupling": 0.9}, "below_the_conduction_band_eV": {"HSE06": 1.01, "screened hybrid": 1.44, "r²SCAN+rVV10": 0.89, "rev-vdW-DF2": 0.79, "r²SCAN+rVV10 with spin–orbit coupling": 0.89}}], "agreement_of_the_methods": "HSE06, r²SCAN+rVV10 and rev-vdW-DF2 agree on the sign of the formation energy from the elements, and span 0.12 eV, or 11% of the largest. HSE06, screened hybrid, r²SCAN+rVV10 and rev-vdW-DF2 agree on its charge at mid-gap, though a level lies close to there. From the vacuum, the 4 functionals' (+1/0) levels span 0.18 eV, or 8% of HSE06's gap. From the vacuum, the 4 functionals' (0/-1) levels span 0.12 eV, or 5% of HSE06's gap.", "states": [{"charge": 1, "method": "HSE06", "net_spin_μB": 0, "structure": "One Sn lies 1.34 Å inwards from a site of As, with 3 As at 2.57 Å. The sheet bends by 0.7 Å across the cell.", "Bader_charges_e": ["Sn +0.74"], "one_electron_levels_in_the_gap_eV": {"HSE06": ["1.12: empty, 53% on As, 47% on Sn", "1.94: empty, 88% on As, 12% on Sn"], "r²SCAN+rVV10 with spin–orbit coupling": ["0.59 (×2): empty", "1.51 (×2): empty"]}, "charge_correction_eV": 0.75, "nearest_atoms": ["Sn 0.00 0.00 -1.28", "As -2.20 -1.27 -1.59", "As 2.20 -1.27 -1.59", "As 0.00 2.55 -1.59", "As 3.52 0.02 0.06", "As 1.78 3.04 0.06", "As 1.75 -3.06 0.06", "As -1.78 3.04 0.06", "As -1.75 -3.06 0.06", "As -3.53 0.02 0.06"], "next_states_found": [{"higher_by_eV": {"HSE06": 0.54}, "net_spin_μB": 0, "structure": "One Sn lies 0.53 Å outwards and 0.14 Å sideways from a site of As, with 3 As at 2.70 and 2.91 (×2) Å."}]}, {"charge": 0, "method": "HSE06", "net_spin_μB": 1, "structure": "One Sn lies 0.60 Å inwards from a site of As, with 3 As at 2.62 Å. The sheet bends by 0.5 Å across the cell.", "largest_moments_μB": ["Sn 0.48", "As 0.12", "As 0.12", "As 0.12"], "Bader_charges_e": ["Sn +0.62"], "one_electron_levels_in_the_gap_eV": {"HSE06": ["0.13: up, filled, 62% on As, 38% on Sn", "1.33: down, empty, 61% on As, 39% on Sn"], "r²SCAN+rVV10 with spin–orbit coupling": ["0.79: empty"]}, "nearest_atoms": ["Sn 0.00 0.00 -0.42", "As -2.09 -1.21 -1.42", "As 2.09 -1.21 -1.42", "As 0.00 2.42 -1.42", "As -1.76 3.07 0.18", "As 3.54 -0.01 0.18", "As 1.76 3.07 0.18", "As -3.54 -0.01 0.18", "As 1.78 -3.06 0.17", "As -1.78 -3.06 0.18"], "next_states_found": [{"higher_by_eV": {"HSE06": 0.31}, "net_spin_μB": 1, "structure": "One Sn lies 0.41 Å outwards and 0.05 Å sideways from a site of As, with 3 As at 2.71, 2.80 and 2.82 Å."}]}, {"charge": -1, "method": "HSE06", "net_spin_μB": 0, "structure": "One Sn lies 0.31 Å outwards from a site of As, with 3 As at 2.72 Å.", "Bader_charges_e": ["Sn +0.49"], "one_electron_levels_in_the_gap_eV": {"HSE06": ["0.38 (×3): filled, 81% on As, 19% on Sn"], "r²SCAN+rVV10 with spin–orbit coupling": ["0.15 (×2): filled", "0.30 (×2): filled", "0.37 (×2): filled"]}, "charge_correction_eV": 0.73, "nearest_atoms": ["Sn 0.00 0.00 0.94", "As 1.85 -1.07 -0.75", "As 0.00 2.13 -0.75", "As -1.84 -1.07 -0.75", "As 3.58 -0.03 0.64", "As 1.82 -3.09 0.63", "As 1.77 3.12 0.63", "As -3.58 -0.03 0.63", "As -1.77 3.12 0.63", "As -1.82 -3.09 0.63"]}], "lowest_neutral_shapes_of_the_search": [{"method": "r²SCAN+rVV10, roughly, in the small cell", "above_the_lowest_eV": 0.0, "net_spin_μB": 1, "structure": "One Sn lies 0.29 Å inwards from a site of As, with 3 As at 2.60 Å."}, {"method": "r²SCAN+rVV10, roughly, in the small cell", "above_the_lowest_eV": 0.1, "net_spin_μB": 1, "structure": "One Sn lies 0.43 Å outwards and 0.05 Å sideways from a site of As, with 3 As at 2.70 and 2.82 (×2) Å."}, {"method": "r²SCAN+rVV10, roughly, in the small cell", "above_the_lowest_eV": 0.99, "net_spin_μB": 1, "structure": "One As lies 1.33 Å outwards and 0.74 Å sideways from a site of As, with 1 As at 2.45 Å and 1 Sn at 2.62 Å. From it, that site's other neighbours are 1 As at 3.94 Å. One Sn lies 0.95 Å inwards and 0.79 Å sideways from a site of As, with 5 As at 2.62, 2.67, 2.74, 2.85 and 3.09 Å. Those two sites are 2.48 Å apart. The sheet bends by 0.2 Å across the cell."}], "run_times": ["r²SCAN+rVV10 single point in our DFT code (32 atoms): 14 s on 4 vCPUs (AMD EPYC).", "r²SCAN+rVV10 rough relaxations of the search, up to eight in turn, in our DFT code, 17 runs (32 atoms): 87 to 989 s each on 4 vCPUs (AMD EPYC 9755).", "relaxations with a learned potential, and not DFT (32 atoms): 2 s on one shared H100.", "r²SCAN+rVV10 single point in our DFT code, 5 runs (72 atoms): 25 to 108 s each on 16 vCPUs (AMD EPYC, AMD EPYC 9755, Intel Xeon).", "r²SCAN+rVV10 relaxation in our DFT code, 9 runs (72 atoms): 124 to 388 s each on 16 vCPUs (AMD EPYC 9755).", "HSE06 single point in our DFT code (72 atoms): 18 s on one H200.", "HSE06 relaxation in our DFT code, 9 runs (72 atoms): 12 to 36 s each on one H100.", "HSE06 search for a lower electronic state in our DFT code, 3 runs (72 atoms): 26 to 34 s each on one H100.", "r²SCAN+rVV10 search for a lower electronic state in our DFT code, 3 runs (72 atoms): 136 to 206 s each on 16 vCPUs (AMD EPYC 9755, Intel Xeon 6975P-C).", "screened hybrid single point in our DFT code (72 atoms): 23 s on one H200.", "screened hybrid single point with a search for a lower electronic state in our DFT code, 3 runs (72 atoms): 33 to 59 s each on one H100.", "rev-vdW-DF2 single point in our DFT code (72 atoms): 17 s on 16 vCPUs (AMD EPYC).", "rev-vdW-DF2 relaxation with a search for a lower electronic state in our DFT code, 3 runs (72 atoms): 94 to 277 s each on 16 vCPUs (AMD EPYC 9755).", "r²SCAN+rVV10 spin–orbit single point in our DFT code (72 atoms): 10 s on one H200.", "r²SCAN+rVV10 spin–orbit single point with a search for a lower electronic state in our DFT code, 3 runs (72 atoms): 15 to 28 s each on one H100."]}